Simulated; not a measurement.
{"material": "amorphous SiO₂/largely crystalline HfO₂ with an oxide layer of 75% Y and 25% Eu", "family": "dipole layers between amorphous silica and largely crystalline hafnia", "design": {"dopant": "Y", "codopant": "Eu", "share": 25}, "added_cations_1e14_per_cm2": {"Eu": 1.81, "Y": 5.44}, "method": "Learned potentials made this structure. NEP89 quenched the two films, and PET-MAD relaxed them, and then, with every mass set to 25 u, melted the middle of the stack at 5000 K, held it at 3200 K for 4.5 ps, cooled it to 1400 K in 9 ps and then to 100 K, and relaxed it. r²SCAN in VASP at 420 eV (PAW, Γ point, dipole correction) then relaxed it for up to 12 steps, towards 0.12 eV/Å. Atoms tagged 0 stayed where the potentials put them, and those tagged 2 moved as one body. A threshold shift is the vacuum step of a blank, which is the same stack with a layer of HfO₂, less this stack's. The learned potential is poor for open 4f shells, so it melted Y in place of Eu, and only the DFT relaxation tells the two apart. There Eu is trivalent, with its 4f electrons held in the core, so their levels are left out of the gap. Our DFT code has no PAW file of Eu, Gd or Yb with 4f in the core, so VASP calculated these cells. The undoped ones are our DFT code's.", "check_against_measurements": "This method missed its check: for six elements, differences between mean shifts were 0.32 V off, where 0.25 was allowed and predicting no change gives 0.44. That supports a large change's direction, and not its size. The other quantities are unchecked. No measured shift was compared for Eu. Measured with Y alone, in other stacks: −0.14 V for 0.1 nm of its oxide, and −0.22 V for 0.7 nm (Zheng et al., IEEE Transactions on Electron Devices, 2022).", "limits": "There is no silicon channel, gate metal or fixed charge, and the layer was put at the interface by hand. The potentials have no explicit long-range electrostatics. PET-MAD's energies favour large dipoles more than r²SCAN's do, so it probably exaggerates differences between layers. The slab's free faces can set its gap. The melt's height is fixed by an assumed volume for each oxide, which the added thickness mostly repeats.", "note": "This is one small glass. Its step scatters from glass to glass by 0.6 to 1.2 V, depending on the layer, so only the mean of many is a prediction. A state's shares are of its weight inside VASP's PAW spheres, and another division would give other shares.", "zero_of_the_shifts": "The blank only adds HfO₂ to HfO₂, which should shift nothing, yet its vacuum step lies 0.26 ± 0.05 V from that of the stack with no layer, for an unknown cause. So the zero of these shifts is unsure by about that much, and those from the blank were mostly more negative than the measured ones.", "threshold_shift_of_all_cells_V": {"mean": -0.601, "standard_error": 0.073, "cells": 128, "mean_from_the_stack_with_no_layer": -0.336}, "r2SCAN": {"vacuum_step_hafnia_less_silica_eV": -0.544, "slab_gap_eV": 4.383, "highest_filled_state_shares": {"O": 0.94, "Si": 0.0, "Hf": 0.05, "Y": 0.0, "Eu": 0.0}, "lowest_empty_state_shares": {"O": 0.23, "Si": 0.02, "Hf": 0.51, "Y": 0.16, "Eu": 0.07}, "threshold_shift_V": -1.151, "largest_force_left_eV_per_angstrom": 0.419, "dopants": {"Eu": {"effective_coordination_number": 5.98, "oxygen_bond_angstrom": 2.357, "share_of_its_oxygens_on_Si": 0.27, "share_of_its_oxygens_on_Hf": 0.64}, "Y": {"effective_coordination_number": 4.92, "oxygen_bond_angstrom": 2.266, "share_of_its_oxygens_on_Si": 0.28, "share_of_its_oxygens_on_Hf": 0.79}}, "Si_O_Si_bridges": 43, "oxygens_on_one_Si": 10, "O_O_bonds": 0}, "structure_from_the_learned_potentials": {"cell_angstrom": [10.5, 10.5, 29.0], "elements": "O O O O O Si Si O O O O O O O Si O O Si O O O Si Si Si Si O O Si O O O Si O Si O O O O O O O Si O O O Si O Si O O Si Si O O Si O Si O O Si Si O O O Si O Si O O Si O Si O O O O Hf Hf O Hf Hf O O O O O O O O Hf O O Hf Hf O Hf O Hf Hf O O O Hf O Hf Hf O Hf O Hf O O O O Hf O Hf Hf O Hf O Hf O Hf O O O O O O O O O O O O O O O Hf Hf Hf O O Y Y O O O O Eu O O Eu O O Y O O Y Y O Y O", "tags": "00010000110000011110000101110100111110010010011010111110110100111001111021121221221111122221212221111121122211212212122211121112221211222121211211111111111111111111", "positions_angstrom": [[8.595, 2.858, 5.128], [7.49, 2.323, 7.438], [4.572, 2.184, 7.722], [5.677, 6.281, 11.015], [8.938, 7.068, 8.379], [7.246, 3.088, 6.029], [4.482, 1.883, 6.133], [7.182, 4.684, 6.312], [7.895, 3.14, 11.646], [6.148, 1.741, 10.011], [0.291, 10.341, 7.792], [3.583, 8.041, 5.676], [9.866, 8.601, 6.086], [5.073, 6.066, 6.24], [10.054, 2.414, 5.73], [8.691, 5.719, 10.812], [10.401, 3.812, 11.621], [4.696, 1.584, 9.263], [4.463, 0.021, 9.506], [5.875, 2.416, 5.449], [7.478, 7.368, 6.278], [3.532, 6.531, 6.28], [8.811, 2.454, 8.36], [4.845, 7.604, 11.423], [6.568, 6.095, 6.815], [8.98, 3.723, 9.316], [2.104, 9.306, 10.298], [4.826, 9.233, 16.689], [2.935, 6.519, 7.801], [1.448, 5.193, 10.047], [10.207, 0.818, 5.392], [3.209, 9.513, 6.264], [0.01, 3.118, 15.388], [0.698, 8.876, 10.977], [0.773, 9.039, 12.569], [3.584, 2.251, 10.255], [8.92, 1.139, 9.245], [2.65, 5.409, 5.466], [6.499, 6.269, 8.436], [3.945, 5.078, 9.344], [4.184, 0.282, 5.888], [2.167, 3.931, 6.007], [0.038, 7.427, 10.559], [8.343, 9.506, 7.905], [10.048, 2.59, 7.34], [9.01, 7.105, 10.018], [4.278, 9.634, 15.196], [9.527, 10.202, 8.802], [6.31, 4.179, 9.905], [0.786, 3.398, 5.304], [5.497, 5.531, 9.58], [3.641, 2.444, 11.884], [10.107, 9.828, 10.251], [4.27, 8.022, 9.96], [1.348, 4.645, 11.627], [2.064, 4.099, 7.642], [3.453, 9.291, 9.419], [5.213, 3.007, 12.159], [1.741, 9.798, 5.668], [8.991, 4.147, 10.857], [8.673, 8.107, 7.11], [3.147, 9.31, 7.866], [1.34, 5.805, 12.752], [5.862, 8.688, 12.055], [7.494, 8.817, 11.916], [3.262, 2.797, 5.603], [2.335, 5.307, 8.712], [7.933, 8.222, 10.448], [7.898, 10.34, 12.131], [6.36, 3.007, 10.991], [8.15, 7.815, 12.987], [0.245, 10.005, 6.202], [3.927, 2.859, 23.805], [5.042, 2.904, 20.221], [3.051, 5.085, 17.838], [1.486, 2.858, 23.866], [1.326, 1.197, 19.4], [2.635, 4.608, 23.44], [9.135, 8.107, 21.851], [8.299, 8.709, 17.209], [0.047, 6.357, 22.341], [9.176, 9.862, 23.802], [2.77, 1.496, 15.526], [6.625, 1.509, 18.812], [6.346, 8.59, 16.58], [3.952, 8.191, 17.615], [7.081, 5.234, 16.344], [9.175, 2.862, 23.804], [6.734, 2.86, 23.859], [2.634, 1.107, 23.439], [6.415, 1.11, 22.041], [5.259, 3.095, 16.404], [7.881, 4.609, 23.433], [4.003, 4.566, 19.618], [1.486, 9.856, 23.864], [0.048, 2.859, 22.336], [9.138, 1.116, 21.848], [9.532, 1.392, 16.096], [10.258, 8.145, 19.66], [2.882, 2.466, 18.921], [3.452, 1.208, 12.901], [5.512, 4.821, 18.384], [2.634, 8.106, 23.442], [8.686, 0.096, 17.47], [9.326, 4.674, 15.894], [5.297, 6.36, 22.331], [6.411, 4.61, 22.042], [7.882, 8.108, 23.434], [8.795, 7.912, 15.495], [4.573, 1.051, 19.314], [3.887, 1.11, 21.854], [0.375, 5.922, 15.547], [6.735, 6.36, 23.857], [3.928, 9.862, 23.811], [6.868, 3.327, 17.958], [3.886, 8.114, 21.854], [2.949, 6.372, 14.081], [7.884, 1.11, 23.431], [1.163, 1.108, 22.05], [0.05, 9.857, 22.335], [7.92, 4.1, 19.417], [9.772, 4.446, 19.594], [0.161, 2.746, 20.2], [5.297, 2.859, 22.332], [10.302, 6.256, 20.268], [8.543, 2.992, 16.988], [5.286, 9.828, 20.17], [1.161, 4.61, 22.054], [1.488, 6.357, 23.872], [3.93, 6.36, 23.808], [4.489, 6.463, 20.155], [6.736, 9.86, 23.859], [2.839, 10.331, 19.484], [4.862, 6.441, 14.953], [9.132, 4.615, 21.849], [3.884, 4.613, 21.852], [9.176, 6.359, 23.813], [0.625, 1.435, 17.608], [1.163, 8.104, 22.053], [3.664, 8.314, 19.667], [5.296, 9.86, 22.336], [4.797, 5.044, 16.455], [8.713, 5.429, 14.156], [6.413, 8.11, 22.042], [4.801, 1.34, 15.149], [8.087, 0.281, 19.789], [0.056, 0.455, 14.558], [4.837, 0.243, 17.38], [3.696, 7.284, 12.477], [1.988, 7.853, 14.948], [1.511, 6.727, 17.185], [10.475, 10.127, 20.148], [2.535, 3.638, 12.083], [2.114, 10.193, 14.228], [1.811, 7.745, 19.291], [8.253, 8.672, 19.273], [9.082, 1.251, 13.02], [3.05, 4.71, 15.303], [8.005, 1.433, 14.76], [7.049, 6.824, 14.697], [1.914, 3.149, 16.606], [10.184, 7.9, 17.725], [10.173, 7.171, 13.859], [0.054, 4.805, 17.805]]}, "structure_after_r2SCAN": {"cell_angstrom": [10.5, 10.5, 29.0], "elements": "O O O O O Si Si O O O O O O O Si O O Si O O O Si Si Si Si O O Si O O O Si O Si O O O O O O O Si O O O Si O Si O O Si Si O O Si O Si O O Si Si O O O Si O Si O O Si O Si O O O O Hf Hf O Hf Hf O O O O O O O O Hf O O Hf Hf O Hf O Hf Hf O O O Hf O Hf Hf O Hf O Hf O O O O Hf O Hf Hf O Hf O Hf O Hf O O O O O O O O O O O O O O O Hf Hf Hf O O Y Y O O O O Eu O O Eu O O Y O O Y Y O Y O", "tags": "00010000110000011110000101110100111110010010011010111110110100111001111021121221221111122221212221111121122211212212122211121112221211222121211211111111111111111111", "positions_angstrom": [[8.595, 2.858, 5.128], [7.49, 2.323, 7.438], [4.572, 2.184, 7.722], [5.641, 6.262, 11.008], [8.938, 7.068, 8.379], [7.246, 3.088, 6.029], [4.482, 1.883, 6.133], [7.182, 4.684, 6.312], [7.798, 3.19, 11.601], [6.011, 1.717, 10.04], [0.291, 10.341, 7.792], [3.583, 8.041, 5.676], [9.866, 8.601, 6.086], [5.073, 6.066, 6.24], [10.054, 2.414, 5.73], [8.449, 5.752, 10.738], [10.292, 3.964, 11.576], [4.557, 1.663, 9.278], [4.068, 0.195, 9.643], [5.875, 2.416, 5.449], [7.478, 7.368, 6.278], [3.532, 6.531, 6.28], [8.811, 2.454, 8.36], [4.835, 7.604, 11.42], [6.568, 6.095, 6.815], [8.934, 3.736, 9.3], [2.027, 8.918, 10.16], [4.883, 9.594, 16.355], [2.935, 6.519, 7.801], [1.346, 5.291, 9.957], [10.207, 0.818, 5.392], [3.209, 9.513, 6.264], [-0.083, 3.446, 15.154], [0.638, 8.819, 10.957], [0.754, 9.17, 12.502], [3.51, 2.533, 10.162], [8.926, 1.141, 9.246], [2.65, 5.409, 5.466], [6.499, 6.269, 8.436], [3.912, 5.131, 9.366], [4.184, 0.282, 5.888], [2.167, 3.931, 6.007], [-0.174, 7.417, 10.699], [8.343, 9.506, 7.905], [10.048, 2.59, 7.34], [8.851, 7.143, 10.025], [4.288, 10.013, 14.896], [9.527, 10.202, 8.802], [6.244, 4.144, 9.819], [0.786, 3.398, 5.304], [5.479, 5.533, 9.568], [3.525, 2.656, 11.795], [10.094, 9.814, 10.234], [4.491, 8.206, 9.944], [1.22, 4.807, 11.544], [2.064, 4.099, 7.642], [3.41, 9.271, 9.421], [5.121, 3.132, 12.124], [1.741, 9.798, 5.668], [8.869, 4.216, 10.825], [8.673, 8.107, 7.11], [3.147, 9.31, 7.866], [1.243, 6.024, 12.574], [5.873, 8.532, 12.266], [7.414, 9.037, 11.893], [3.262, 2.797, 5.603], [2.335, 5.307, 8.712], [7.807, 8.286, 10.474], [7.562, 10.623, 11.869], [6.267, 3.02, 10.961], [8.278, 8.385, 13.102], [0.245, 10.005, 6.202], [3.77, 3.511, 23.43], [4.875, 3.519, 19.836], [2.937, 5.528, 17.474], [1.329, 3.51, 23.491], [1.21, 1.783, 19.144], [2.478, 5.26, 23.065], [8.978, 8.759, 21.476], [8.337, 9.034, 16.919], [-0.11, 7.009, 21.966], [9.019, 10.515, 23.427], [2.71, 1.787, 15.374], [6.557, 2.08, 18.582], [6.392, 8.912, 16.183], [3.944, 8.656, 17.316], [6.789, 5.379, 15.888], [9.018, 3.514, 23.429], [6.577, 3.512, 23.484], [2.477, 1.759, 23.064], [6.258, 1.762, 21.666], [5.09, 3.337, 16.422], [7.724, 5.261, 23.058], [3.944, 5.22, 19.261], [1.328, 10.508, 23.489], [-0.109, 3.511, 21.96], [8.981, 1.768, 21.473], [9.38, 1.81, 15.949], [10.33, 8.776, 19.302], [2.759, 2.923, 18.502], [3.279, 1.402, 12.747], [5.43, 5.419, 18.036], [2.477, 8.758, 23.066], [8.458, 0.489, 17.218], [9.353, 5.102, 15.63], [5.14, 7.012, 21.956], [6.254, 5.262, 21.667], [7.725, 8.761, 23.058], [8.812, 7.526, 15.646], [4.468, 1.658, 18.858], [3.73, 1.762, 21.479], [0.675, 6.006, 15.174], [6.578, 7.012, 23.482], [3.771, 10.514, 23.436], [6.784, 3.869, 17.673], [3.729, 8.766, 21.479], [2.779, 6.546, 13.963], [7.727, 1.762, 23.056], [1.006, 1.761, 21.675], [-0.107, 10.509, 21.96], [7.748, 4.814, 19.082], [9.59, 5.097, 19.302], [0.066, 3.418, 19.826], [5.14, 3.511, 21.957], [10.191, 6.904, 19.913], [8.491, 3.497, 16.76], [5.269, 10.471, 19.811], [1.004, 5.262, 21.679], [1.33, 7.009, 23.497], [3.773, 7.012, 23.433], [4.471, 7.085, 19.824], [6.578, 10.512, 23.484], [2.768, 10.889, 19.16], [4.679, 6.824, 14.775], [8.975, 5.268, 21.474], [3.726, 5.266, 21.476], [9.019, 7.011, 23.438], [0.46, 1.882, 17.377], [1.006, 8.756, 21.678], [3.635, 8.928, 19.322], [5.139, 10.512, 21.961], [4.707, 5.337, 16.131], [8.694, 5.712, 13.844], [6.256, 8.763, 21.667], [4.774, 1.722, 14.974], [7.754, 0.587, 19.468], [-0.15, 0.699, 14.477], [4.932, 0.603, 17.063], [3.542, 7.3, 12.284], [1.91, 8.163, 14.794], [1.46, 7.253, 16.916], [10.328, 10.725, 19.822], [2.421, 3.832, 12.0], [2.041, 10.482, 14.159], [1.826, 8.24, 19.046], [8.224, 8.92, 18.86], [8.904, 1.361, 12.92], [3.18, 4.754, 14.851], [7.822, 1.779, 14.599], [6.946, 7.089, 14.471], [1.854, 3.509, 16.254], [10.388, 8.865, 17.345], [10.183, 7.396, 13.687], [-0.231, 5.58, 17.501]]}, "run_times": ["melt and quench of 2 cells with the learned potential PET-MAD, 64 runs (164 atoms): 2,312 to 5,777 s each on 4 vCPUs (AMD EPYC, Intel Xeon).", "r²SCAN relaxation in VASP, 128 runs (164 atoms): 1,114 to 4,416 s each on 16 vCPUs (AMD EPYC, Intel Xeon).", "HSE06 single point in VASP, 4 runs (164 atoms): 1,417 to 2,151 s each on 16 vCPUs (AMD EPYC)."]}